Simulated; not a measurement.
{"formula": "PdCrTiO6", "space_group": "P4_2nm", "property": "band gap", "method": {"name": "HSE06, without phonons or spin–orbit coupling", "program": "dft", "known_error": "In our tests on 44 magnetic insulators of 3d metals, HSE06 missed the measured gap, mostly an edge of absorption, by 0.7 eV on average, and was usually too wide."}, "notes": ["Whether the gap is direct is judged in the zone of the magnetic cell, which is twice as large as the crystal's primitive cell and folds its bands.", "HSE06 can hold up moments and open a false gap in a compound that is really a metal, as many with one d electron or a mixed valence are.", "The remaining notes are on the crystal's structure and ground state.", "r²SCAN can choose the wrong magnetic order, or give one to a crystal that really has none."], "caution": "The crystal's structure or ground state is in some doubt; see the notes after the results.", "values": {"band_gap_eV": 1.95, "gap_type": "direct", "least_direct_gap_eV": 1.95}, "structure": {"cell": {"a": 4.522, "c": 8.94}, "sites": [["Pd", "2a", 0, 0, 0], ["Cr", "2a", 0, 0, 0.3352], ["Ti", "2a", 0, 0, 0.6659], ["O", "4c", 0.1907, 0.1907, 0.4995], ["O", "4c", 0.1941, 0.1941, 0.1744], ["O", "4c", 0.2046, 0.2046, 0.829]], "relaxed_in": "r²SCAN", "starting_structure": "a calculated one from the Alexandria database"}, "ground_state": {"method": "r²SCAN", "program": "dft", "energy_above_hull_meV_per_atom": 44, "band_gap_eV": 0.3, "magnetic_order": "antiferromagnetic"}, "notes_on_the_results": {"notes": ["The remaining notes are on the crystal's structure and ground state.", "In its magnetic order, a distortion strains the crystal by up to 0.4% and shifts atoms by up to 0.05 Å, which is averaged out in the structure that is given."]}, "run_times": {"this_property": ["HSE06 single point with band energies (36 atoms, 20 k-points, bands at 8 k-points, spin-polarised): 5.4 min on 16 vCPUs (AMD EPYC)."]}}